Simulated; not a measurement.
{"formula": "Rb3(B12H12)Cl", "space_group": "R-3m", "property": "Seebeck coefficient against doping and temperature", "of": {"carriers": "holes"}, "method": {"name": "Boltzmann equation at a constant relaxation time, on HSE06's bands with spin–orbit coupling", "program": "The DFT code and BoltzTraP2 26.3.1", "known_error": "In our only tests with gaps over 1 eV in r²SCAN, on three oxides and TiCoSb, whose gaps reach 2.2 eV, it fell short of all 14 measured coefficients, typically by a third. Our tests had bands that were fitted to HSE06's levels at fewer k-points."}, "notes": ["Each mass is that of one parabolic band with as many holes and the same conductivity or Seebeck coefficient.", "The values without an axis are for grains of all orientations side by side.", "While one sign of carrier conducts, the coefficient depends on how the relaxation time changes with energy, and not on its length. The second set of values has scattering in proportion to the density of states, which in doped crystals missed measurements by more, nearly always falling short, and sometimes had the wrong sign.", "Doping only moves the Fermi level in the static crystal's bands, which is crude at 10²¹ per cm³. Phonon drag and polarons are left out, and whether the crystal can be so doped or so heated isn't calculated.", "The remaining notes are on the crystal's structure and ground state.", "The gap in r²SCAN is typically 20 to 30% too narrow, by our tests."], "caution": "Some of these results are doubtful; see the notes after them.", "structure": {"cell": {"a": 10.07, "c": 11.329}, "sites": [["Rb", "9d", 0.5, 0, 0.5], ["B", "18h", 0.0586, 0.9414, 0.3817], ["B", "18h", 0.095, 0.905, 0.5282], ["H", "18h", 0.1, 0.9, 0.2979], ["H", "18h", 0.1623, 0.8377, 0.5498], ["Cl", "3a", 0, 0, 0]], "relaxed_in": "r²SCAN", "starting_structure": "a calculated one from the Materials Project"}, "values": {"net_doping_per_cm3": [1e+18, 1e+19, 1e+20, 1e+21], "seebeck_coefficient_microvolt_per_K": {"300 K": [750, 551, 353, 159], "600 K": [807, 608, 410, 212], "900 K": [838, 639, 441, 242]}, "seebeck_coefficient_with_scattering_by_density_of_states_microvolt_per_K": {"300 K": [704, 506, 310, 129], "600 K": [789, 590, 392, 198], "900 K": [827, 628, 430, 233]}, "seebeck_coefficient_by_axis_microvolt_per_K": {"a": {"300 K": [745, 547, 349, 157], "600 K": [808, 610, 411, 214], "900 K": [839, 641, 442, 244]}, "c": {"300 K": [762, 564, 365, 164], "600 K": [804, 605, 406, 206], "900 K": [833, 635, 436, 237]}}, "conductivity_over_relaxation_time_1e18_per_ohm_m_s": {"300 K": [0.0052, 0.052, 0.51, 4.4], "600 K": [0.0032, 0.032, 0.32, 3.0], "900 K": [0.0024, 0.024, 0.24, 2.2]}, "conductivity_over_relaxation_time_by_axis_1e18_per_ohm_m_s": {"a": {"300 K": [0.0057, 0.057, 0.56, 4.8], "600 K": [0.0035, 0.035, 0.35, 3.2], "900 K": [0.0026, 0.026, 0.26, 2.4]}, "c": {"300 K": [0.0041, 0.041, 0.41, 3.8], "600 K": [0.0027, 0.027, 0.26, 2.4], "900 K": [0.0019, 0.019, 0.19, 1.8]}}, "fermi_level_below_the_valence_band_top_eV": {"300 K": [-0.17, -0.11, -0.05, 0.02], "600 K": [-0.4, -0.28, -0.16, -0.03], "900 K": [-0.64, -0.46, -0.28, -0.1]}, "conductivity_mass_in_electron_masses": {"300 K": [5.4, 5.4, 5.5, 6.4], "600 K": [8.7, 8.7, 8.8, 9.5], "900 K": [12, 12, 12, 13]}, "seebeck_mass_in_electron_masses": {"300 K": [7.3, 7.3, 7.2, 6.6], "600 K": [5.7, 5.7, 5.6, 5.3], "900 K": [4.8, 4.8, 4.8, 4.6]}, "highest_power_factor_over_relaxation_time_1e10_W_per_m_K2_s": {"300 K": 12, "600 K": 13, "900 K": 13}, "doping_at_that_power_factor_per_cm3": {"300 K": 7e+20, "600 K": 1e+21, "900 K": 1e+21}, "seebeck_coefficient_at_that_power_factor_microvolt_per_K": {"300 K": 188, "600 K": 212, "900 K": 242}, "gap_of_these_bands_eV": 6.4}, "ground_state": {"method": "r²SCAN", "program": "dft", "energy_above_hull_meV_per_atom": 0, "magnetic_order": "none"}, "notes_on_the_results": {"notes": ["The holes are so heavy that they may hop rather than move in bands, which the calculation assumes.", "HSE06's levels were calculated at every k-point. A rough fit to them, from r²SCAN's bands, served only to choose the first of those k-points.", "The bands have a gap of 6.40 eV, against a gap of 5.64 eV in r²SCAN with spin–orbit coupling.", "Within 0.3 eV of their top, the valence bands have maxima at the zone-boundary point k = (0.5, 0, 0.5) (3 valleys), at the zone-boundary point k = (0.5, 0, 0.5) (3 valleys, 0.07 eV lower), at a point near k = (0.17, 0.17, 0) (one valley, 0.18 eV lower), at the zone-boundary point k = (0, 1, 0.5) (one valley, 0.22 eV lower) and further off at other points. Here k is in the reciprocal axes of the conventional cell. Valleys with a barrier of under 15 meV between them count as one. Where two bands cross, the interpolation can make the crossing look like a valley.", "The sums count the calculated bands' states within 1.2 eV of the band edges, with BoltzTraP2's limit on the Fermi function's argument (fd._FD_XMAX) set to 60. For the second set, our script finds the mean squared velocity at each energy in bins of 0.005 meV, on up to eight randomly shifted k-meshes.", "BoltzTraP2 interpolated the bands from 82 k-points that symmetry leaves distinct, and misses further points near the edges by about 1 meV. As a check, the sums were repeated with those further points in the interpolation, with other random shifts. That changes the given tables of Seebeck coefficients and conductivities by 2% or less, with a coefficient's size taken as at least 86 μV/K and at most 500.", "The highest power factor is sought among the dopings of 10¹⁷ to 10²¹ per cm³ that give the coefficient the carriers' own sign, and leave the Fermi level within 0.5 eV of the gap. At 600 and 900 K it is still rising at one of those limits."]}, "run_times": {"this_property": ["r²SCAN+SOC single point with band energies, 4 runs (28 atoms, 32 k-points): from 10 s (bands at 6 k-points) to 40 s (bands at 76 k-points) on 16 vCPUs (Intel Xeon), summing to 78 s.", "Gaussian-process model of a hybrid's correction to the bands, 3 runs: 2 to 3 s each on 4 vCPUs (Intel Xeon), summing to 7 s.", "HSE06+SOC single point with band energies, 2 runs (28 atoms, 3×3×3 k-mesh, light settings): 3.0 min (bands at 12 k-points) and 3.3 min (bands at 18 k-points) on 16 vCPUs (Intel Xeon).", "HSE06+SOC single point with band energies (28 atoms, 3×3×3 k-mesh, bands at 118 k-points, light settings): 17 min on 16 vCPUs (Intel Xeon).", "BoltzTraP2, band interpolation and Boltzmann transport, 2 runs (28 atoms, 16 bands): 25 s (82 irreducible k-points) and 25 s (118 irreducible k-points) on 4 vCPUs (AMD EPYC).", "BoltzTraP2, band interpolation and search for valleys (28 atoms, 16 bands, 82 irreducible k-points): 3 s on 4 vCPUs (AMD EPYC).", "Together these used 6.6 vCPU-hours."]}}